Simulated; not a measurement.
{"formula": "Fr2AmO2F4", "space_group": "C2/m", "property": "refractive index and optical absorption", "method": {"name": "r²SCAN by independent particles, moved to HSE06's gap, without excitons, local fields, phonons or spin–orbit coupling", "program": "dft", "known_error": "We have no test on magnets, and in our tests on 54 other crystals with direct gaps over 1.2 eV, it missed the refractive index measured below the gap by 3% on average."}, "notes": ["Spin–orbit coupling, which is left out, splits a partly filled f shell, and may change the gap and this spectrum markedly.", "The onsets share the error of HSE06's gap. We have no test on such magnets, and in our tests on four magnetic dioxides of actinides HSE06 missed the measured gap by 0.3 eV on average.", "Coordinates of k are in the reciprocal axes of the conventional cell.", "The remaining notes are on the crystal's structure and ground state.", "Nearly all the compounds of Am and Fr from which the hull is built are copies of like elements' compounds, so a missing competing phase is likelier than usual.", "A partly filled 5f shell has several states in r²SCAN, and a calculation can end in one that is up to 0.1 eV per atom above the lowest, with another gap and another ranking of the magnetic orders. In our tests against measurement, r²SCAN bound trivalent americium too weakly, by about 0.8 eV for each Am atom, and tetravalent by 0.4. So it can make americium divalent where it really isn't.", "The ground state's moments on americium are the spins alone, without the orbital moments that spin–orbit coupling brings. In trivalent americium, the usual kind, the orbital moment cancels the spin, so americium may really have no moment.", "r²SCAN puts the filled 5f levels of americium too high and the empty ones too low, so the real gap may be much wider than r²SCAN's, as it was by 1.5 to 2 eV in our tests of three dioxides.", "With spin–orbit coupling a gap in r²SCAN is usually too narrow, so it needn't be nearer the real one than the gap without.", "r²SCAN can choose the wrong magnetic order, or give one to a crystal that really has none."], "caution": "Some of these results are doubtful; see the notes after them.", "structure": {"cell": {"a": 11.177, "b": 6.861, "c": 5, "beta": 90.37}, "sites": [["Fr", "4i", 0.3411, 0, 0.7019], ["Am", "2a", 0, 0, 0], ["O", "4i", 0.1189, 0, 0.2314], ["F", "8j", 0.089, 0.2429, 0.7911]], "relaxed_in": "r²SCAN", "starting_structure": "a guess, made by putting other elements into another crystal's structure, with its cell estimated from like compounds, by learned potentials and a fit to DFT's volumes"}, "values": {"refractive_index_at_long_wavelengths": 1.66, "electronic_permittivity": 2.75, "refractive_index_at_589_nm": 1.68, "refractive_index_at_589_nm_by_polarisation": {"at 39° from c": 1.59, "along b": 1.62, "at 39° from a": 1.82}, "birefringence_at_long_wavelengths": 0.217, "birefringence_at_589_nm": 0.231, "abbe_number": 47, "onset_of_direct_absorption_at_1_per_μm_eV": 5.03, "onset_above_band_gap_eV": 1.31, "onset_of_direct_absorption_at_10_per_μm_eV": 5.35, "direct_absorption_at_589_nm_per_μm": 0, "efficiency_of_an_ideal_solar_cell_0.5_μm_thick_by_direct_absorption_percent": 0.0}, "ground_state": {"method": "r²SCAN", "program": "dft", "energy_above_hull_meV_per_atom": 0, "magnetic_order": "ferromagnetic", "kind_of_order_is_decided_in_this_method": false}, "notes_on_the_results": {"notes": ["Every transition is moved up by 1.95 eV, which makes the least direct gap 3.74 eV, as in HSE06. The band gap in HSE06 is 3.72 eV, and without phonons nothing is absorbed between the two.", "The transition across r²SCAN's least direct gap, at the zone-boundary point k = (0, 0, 0.5), is forbidden or nearly so: its Kane energy 2|p|²/m is under 0.01 eV. No transition at that point up to 3.0 eV higher has a mean Kane energy of 1 eV.", "Direct absorption that is under 1 per μm, but can still matter in a thick piece, begins at the least direct gap of 3.74 eV.", "Some polarisation reaches 1 per μm at 5.01 eV, and at 5.60 eV all of them do, a spread of 0.59 eV. The first polarisation lies at 40° from c and the last along b, 90° apart.", "Up to 11 eV, the mean ε₂, smoothed by 0.1 eV, has 5 peaks, of which the lowest in energy and the most prominent are 0.98 at 5.7 eV, 2.2 at 7.3 eV, 1.2 at 8.9 eV and 1.9 at 10.0 eV.", "The shift exceeds the gap that it corrects, so the strength of the absorption near the edge is uncertain. Where that absorption is strong, the index is uncertain too, even at long wavelengths. In a magnet one shift for all transitions is crude, and those within an ion's own shell, which colour many such crystals, are missing. With Am, spin–orbit coupling could lower the edge by anything from almost nothing to about 1.2 eV, and no value from this spectrum is corrected for that. If p, d or f levels of Am form a band edge, spin–orbit coupling mixes them, which can brighten a weak or forbidden transition, though not one that parity forbids, and can shrink the spread between polarisations. r²SCAN misplaces the f levels of Am, so the transitions from or to them are unreliable.", "The remaining notes are on the crystal's structure and ground state.", "The magnetic order is undecided, since the lowest states are too close to rank with confidence."]}, "run_times": {"this_property": ["HSE06 single point with band energies, 2 runs (9 atoms, 45 k-points, bands at 5 k-points, spin-polarised): 5.9 to 7.0 min each on 16 vCPUs (Intel Xeon).", "PBEsol+U single point, 2 runs (9 atoms, 18 k-points, spin-polarised): 12 to 14 s each on 4 vCPUs (Intel Xeon).", "PBEsol+U search for the lowest filling of the orbitals (9 atoms, 18 k-points, spin-polarised, light settings): 48 s on 4 vCPUs (Intel Xeon).", "r²SCAN single point with independent-particle optics, 2 runs (9 atoms, 240 k-points, spin-polarised): 47 s (1 k-point for the optics, 28 empty bands) and 5.8 min (49 empty bands, k·p interpolation between the k-points) on 16 vCPUs (Intel Xeon).", "Together these used 5.3 vCPU-hours."]}}